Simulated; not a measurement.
{"formula": "VWPd6", "space_group": "P-6m2", "property": "Bader charges", "method": {"name": "r²SCAN, with Bader's analysis of the density", "program": "our DFT code", "known_error": "In our tests on over 100 crystals, our DFT code's and VASP's mean charges of an element differed by 0.01 e in the median, and by about 0.3 e at most, in perchlorates, where our DFT code's match a calculation with all the electrons."}, "notes": ["A Bader charge is not an oxidation state: in a salt it's usually smaller, and in an alloy it also counts how the atoms share the space.", "Our own script averages the atoms' charges, and gives any maximum of the density on a bond between two like atoms of a non-metal or metalloid to those atoms.", "Electrons between the atoms, as in an electride, count as an atom's unless the density has a maximum there.", "The values leave out spin–orbit coupling.", "The remaining notes are on the crystal's structure and ground state.", "r²SCAN can give a metal moments that are too large, or that the real one lacks, and can choose the wrong order."], "caution": "The crystal's structure or ground state is in some doubt; see the notes after the results.", "structure": {"cell": {"a": 5.473, "c": 4.539}, "sites": [["V", "1a", 0, 0, 0], ["W", "1d", "1/3", "2/3", 0.5], ["Pd", "3j", 0.4968, 0.5032, 0], ["Pd", "3k", 0.8356, 0.1644, 0.5]], "relaxed_in": "r²SCAN", "starting_structure": "a calculated one from the Open Quantum Materials Database"}, "values": {"mean_charges_e": {"V": 1.29, "W": 1.1, "Pd": -0.4}, "mean_basin_volumes_Å3": {"V": 10.0, "W": 14.0, "Pd": 15.6}}, "ground_state": {"method": "r²SCAN", "program": "our DFT code", "energy_above_hull_meV_per_atom": 49, "magnetic_order": "ferromagnetic", "kind_of_order_is_decided_in_this_method": false}, "notes_on_the_results": {"notes": ["The remaining notes are on the crystal's structure and ground state.", "The magnetic order is undecided, since the lowest states are too close to rank with confidence."]}, "run_times": {"this_property": ["Our DFT code, r²SCAN single point with Bader charges (8 atoms, 12×12×12 k-mesh, spin-polarised): 63 s on 16 vCPUs (AMD EPYC)."]}}